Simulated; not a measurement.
{"formula": "Y3CuGeS7", "space_group": "P6_3", "property": "Pockels effect", "method": {"name": "r²SCAN perturbation theory for χ⁽²⁾, the Raman tensors, the Born charges and the vibrations at Γ, in a clamped cell at 0 K and at low optical frequency", "program": "The DFT code, with our own scripts for combining those by Veithen, Gonze and Ghosez's formula", "known_error": "In our tests on ten bulk crystals with gaps over 1.5 eV in r²SCAN, a main entry was typically 16% from the measured one and 0.6 to 1.3 times it, but three or four times off against films of AlN and GaN, and other entries were rougher."}, "notes": ["r is in Voigt's notation, with x along a and z along c. Symmetry gives the entries that aren't listed, and all change sign in the inverted crystal.", "Each largest value is over all polarisations of the light and directions of the field. The field's sense, which isn't given, is the one that makes r positive, and its parts' signs follow that.", "A field E changes the refractive index n by −n³rE/2.", "Copper's filled 3d levels lie too high in r²SCAN, which often makes the gap far too narrow, so the electrons' response may be several times too large.", "The remaining notes are on the crystal's structure and ground state.", "r²SCAN puts Cu's and Ag's filled d levels too high, so such a compound's gap is typically 0.6 to 1.1 eV too narrow, and can close."], "structure": {"cell": {"a": 9.844, "c": 5.855}, "sites": [["Y", "6c", 0.1359, 0.3582, 0], ["Cu", "2a", 0, 0, 0.0673], ["Ge", "2b", "1/3", "2/3", 0.4185], ["S", "2b", "1/3", "2/3", 0.7929], ["S", "6c", 0.0987, 0.577, 0.2593], ["S", "6c", 0.1013, 0.2581, 0.5462]], "relaxed_in": "r²SCAN", "starting_structure": "a calculated one from the Materials Project"}, "values": {"largest_r_pm_per_V": 1.06, "largest_n3r_pm_per_V": 19.3, "largest_n3r_over_the_permittivity_along_the_field_pm_per_V": 1.18, "of_the_largest_r": {"light_polarised": "along c", "field": "along c", "electrons_part_pm_per_V": 0.3, "ions_part_pm_per_V": 0.76, "clamped_permittivity_along_the_field": 16.4, "vibrations_that_give_most": [{"frequency_cm-1": 172, "part_pm_per_V": 0.74, "kinetic_energy": "52% on S and 41% on Y"}, {"frequency_cm-1": 255, "part_pm_per_V": -0.38, "kinetic_energy": "82% on S and 13% on Ge"}, {"frequency_cm-1": 203, "part_pm_per_V": -0.33, "kinetic_energy": "76% on Y and 22% on S"}]}, "r_pm_per_V": {"r33": 1.06, "r13": -0.81, "r51": -0.04, "r41": -0.04}, "electrons_parts_pm_per_V": {"r33": 0.3, "r13": 0.25, "r51": 0.26, "r41": 0.0}, "ions_parts_pm_per_V": {"r33": 0.76, "r13": -1.07, "r51": -0.31, "r41": -0.04}, "refractive_indices_for_light_polarised": {"across c": 2.67, "along c": 2.631}}, "ground_state": {"method": "r²SCAN", "program": "dft", "energy_above_hull_meV_per_atom": 0, "magnetic_order": "none"}, "notes_on_the_results": {"notes": ["The electrons' response keeps r²SCAN's own gap, which is about 2.2 eV on its k-mesh, though a mesh can miss the band edges. The cell is clamped, as above its acoustic resonances, so the part that a piezoelectric strain adds is left out.", "The product n³r is largest for about the same light and field as r.", "The ratio of n³r to the clamped permittivity along the field is largest for about the same light and field as r."]}, "run_times": {"this_property": ["r²SCAN DFPT Raman tensors and χ⁽²⁾ with their ground state (24 atoms, 36 k-points, further k-points of its own for the field's response): 2.9 min on 16 vCPUs (AMD EPYC).", "r²SCAN DFPT Γ-point phonons, permittivity and Born charges with their ground state (24 atoms, 45 k-points, further k-points of its own for the field's response): 2.0 min on 16 vCPUs (AMD EPYC).", "Together these used 79 vCPU-minutes."]}}